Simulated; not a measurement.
{"title": "A matched pair for the selective deposition of Ru: Ru(dmpd)₂, with SiMe₂(NMe₂)₂ as the inhibitor, on Ru(0001) and on Si₃N₄", "precursor": "Ru(dmpd)₂ [bis(2,4-dimethylpentadienyl)ruthenium]", "inhibitor": "SiMe₂(NMe₂)₂ [bis(dimethylamino)dimethylsilane]", "co-reactant": "H₂ [hydrogen]", "series": ["Selective deposition: each precursor, after SiMe₂(NMe₂)₂ [bis(dimethylamino)dimethylsilane], on two surfaces. The first is bare Ru(0001), and the second is amorphous Si₃N₄ with 4.3 NH₂ and 4.3 NH per nm²", "Selective deposition: Ru(dmpd)₂ [bis(2,4-dimethylpentadienyl)ruthenium], after each inhibitor, on two surfaces. The first is bare Ru(0001), and the second is amorphous Si₃N₄ with 4.3 NH₂ and 4.3 NH per nm²"], "method": "Plane-wave PAW DFT, on periodic slabs. Learned potentials quenched any glass and proposed the poses and paths, and r²SCAN+rVV10 refined the lowest, so it gives the structures, bond lengths and charges. The other functionals' energies are single points on those structures, with hybrids only where the slab has a gap. A lower pose or path may exist, and only a few sorts of first reaction were searched. On a layer those were up to three sorts at what is left of the surface, and one attack on the inhibitor.", "known_errors": "Such calculations failed our test of whether they predict a measured selectivity. A kinetic rule, which we fixed beforehand, turned their energies into a call of growth on one surface, on the other, or with no selectivity. It was right for 22 of 50 published cases (44%), where always saying “no selectivity” is right for 25. Of the 25 selective cases it got 6 and had 3 backwards, and it called 9 of the other 25 selective. Where all the functionals agreed it was right for 19 of 38. On 24 further cases it got 11, as does that same guess. This tests the slabs, the energies and that rule together, and says nothing of any one energy's accuracy. The simpler comparisons of rates that are given here weren't tested themselves, and neither they nor the methods' agreement should be read as a forecast of whether or where a film grows. Each surface is one small, ideal patch, which is taken to stay as it is. A rate is that of the most reactive site that was found, however scarce, so a face with few such sites can seem as reactive as one with many. Steps, grain boundaries, dirt, later reactions, the precursor's decomposition in the gas and the growth of nuclei are left out, so a ratio of first steps' rates isn't a film's selectivity. This method's transition states missed our check against measurements: r²SCAN+rVV10 put 18 of 19, mostly of small molecules on silicon and metals, lower against the gas than experiments do, and was off by 0.38 eV on average (76% of their mean size, or 3.7 decades in a rate at 250 °C), and rev-vdW-DF2 by 0.30 eV (59%). A second check judged r²SCAN+rVV10's mean errors by pass marks that we fixed beforehand. Its measurements are mostly of small molecules, and its desorptions mostly of weakly bound ones, near 200 K. The 55 free-energy barriers to desorption from metals were 22% off, mostly too high, which passes, but is no better than guessing one value for all (rev-vdW-DF2 was 30% off, mostly too low, and misses). Without Au and Ag r²SCAN+rVV10's error is 32%, which would miss. The 31 on bare oxides and graphite were 18% off, which passes (rev-vdW-DF2 was 29% off, and misses). The 20 prefactors of desorption were 1.5 decades off, mostly too high, which only just passes, but is no better than guessing one value for all. The 16 free-energy barriers to a first reaction on metals were 26% off, mostly too low, which misses (rev-vdW-DF2 was 26% off, mostly too low, and misses). The 14 free-energy barriers to a layer's decomposition on metals were 51% off, mostly too high, which misses, and is no better than guessing one value for all (rev-vdW-DF2 was 50% off, and misses). The worst was four times too high, in a perfect layer that left its fragments no free site, and 3 more layers gave no value. The 10 chances that a precursor reacts at a collision were 4.2 decades off, too high in 8, which misses, and is no better than guessing one value for all (rev-vdW-DF2 was 4.0 decades off, too high in 8, and misses). About half of those references are our estimates from the dose that saturates a face, whereas the calculation is for its best site. The 12 chances that H₂ or CH₄ reacts at a collision with a metal were 1.6 decades off, too high in 12, which passes (rev-vdW-DF2 was 1.0 decades off, too high in 10, and passes). The 43 full layers' densities were 27% off, which misses. On metals the outcome was right for 42 of 43 molecules that react on heating, and 18 of 27 that leave whole, which misses. Another 5 of its slowest cases hadn't ended. No rate was checked for a precursor of Mo, Ru or Hf, on a native oxide, or for any precursor on a layer. The Si₃N₄ slab isn't in its lowest form. The values here count from the slab as it was prepared, unless they say otherwise.", "definitions": "Energies are electronic ones, in eV, with no zero-point term. A binding energy, a top and a reaction energy count from the surface and the molecule apart, and are negative where they lie lower. A reaction's top is its highest saddle, or what stands in for one, and its products may lie higher still. Its barrier is that top above the whole molecule's bound state, as it's given. No barrier was searched between that state and the gas or a path's start, so the desorption barrier is taken as the binding's size. A reaction's values are those of the site where its path was followed, and its product may lie lower at another. A table of the fastest reaction's rates takes each method's own fastest at each temperature. But on a layer each reaction's way in from the gas was followed too, and gives the top where it's the harder step. A layer's loss counts from the intact layer, with any co-reactant apart. It's that of one of the better-held molecules, so a weaker one may go sooner, and the last ones later. A method that has no value for it is given r²SCAN+rVV10's in the fates. Those and the uptakes are a freshly dosed layer's, before any co-reactant. A star marks what is bound to the surface, and ·H a molecule or ligand that has taken up a hydrogen.", "rates": {"about": "Rates are by transition-state theory, from each named method's energies on r²SCAN+rVV10's structures, with a value for each temperature. The spread is the range of the methods' logarithms. rev-vdW-DF2 and optB88-vdW are close kin, so their agreement shows little. Gases are ideal, with their translation, rigid rotation, symmetry number and spin. Calculated vibrations are r²SCAN+rVV10's harmonic ones, of the whole molecule and of the surface's light atoms that it engages. A small imaginary one counts as real, and any under 50 cm⁻¹ is raised to that. Estimated vibrations come from a rule of ours, which turns a gas's rigid motions into soft vibrations and is fitted to calculated ones, so their prefactors are only typical ones. On 919 calculated states, most of them outside that fit, it misses the free energy's thermal part by 12% on average (about 13-fold in a rate at 280 °C), and by far more with bulky ligands, so it's shifted to match a like calculated state where there is one. For a bulky precursor that is bonded or reacting on an insulator's layer, that shift instead comes from fits of ours to how tightly its structure is held, made on about 4,000 calculated states. With each face left out in turn, they miss those states' thermal part by 5% on average (about threefold in a rate at 250 °C). They're less sure in the most crowded states, and at a top that is no saddle. On a conductor's layer the same fits are used, and are less sure, since they were made on insulators. They're corrected there by half of their mean miss on the clean face, for that precursor or else for others. Every site is taken to cover 0.2 nm², to match the calculated one, to ignore its neighbours and to trap each molecule that strikes it while it's empty. Desorption follows from that by detailed balance. “At once” marks a constant over kT/h, about 10¹³ s⁻¹, where this theory fails and no spread is given. A reaction's rate is how fast an unreacted site is converted for good, if that were its only reaction. A product can fall back until its by-product leaves, or until a further step uses it up, which is assumed to take a second. Only the time that a site spends unreacted is counted, so a rate can exceed that step's. A layer's group that leaves as a molecule counts as lost only once it's in the gas. An H atom that splits off an arriving molecule on a metal is assumed not to return. The rate includes the wait for a molecule, so it can't exceed the collisions, and methods that all reach that limit may still differ on the barrier. Tunnelling, other conformers and a weakly bound molecule's free gliding are left out, so the spread isn't the whole error. These are single steps on an ideal face, and not rates of growth.", "celsius": [150, 250, 350], "pressures_Pa": {"precursor": 10, "inhibitor": 100, "co-reactant": 100}}, "surfaces": {"Ru(0001)": {"is": "bare Ru(0001)", "work_function_eV": {"r²SCAN+rVV10": 5.15}}, "Si₃N₄": {"is": "amorphous Si₃N₄ with 4.3 NH₂ and 4.3 NH per nm²", "note": "This is one patch of 1.2 nm² of one glass, whose sites differ from each other and from other patches'. Its top has tetrahedra that share an edge, which may be unusually reactive.", "slab's_band_edges_from_the_vacuum_eV": {"r²SCAN+rVV10": {"highest_filled": -4.53, "lowest_empty": -0.76}, "HSE06-D3(BJ)": {"highest_filled": -5.15, "lowest_empty": -0.75}}}}, "precursor_on_the_clean_surfaces": {"Ru(0001)": {"cell": "1.01 nm², 64 atoms before the gas, 3×3 k-points and 510 eV", "doubts": ["Some of these results are doubtful; see the notes after them."], "whole_molecule": {"held_by": "3 bonds between its Ru and the face's Ru and 8 bonds between its C and the face's Ru", "shortest_distances_Å": {"its Ru to the face's Ru": 2.62, "its C to the face's Ru": 2.16}, "its_most_stretched_bond": "Ru–C, by 91%", "bader_charge_of_the_bound_molecule_e": -0.93, "binding_energy_eV": {"r²SCAN+rVV10": -3.71, "rev-vdW-DF2": -3.01, "optB88-vdW": -2.71, "spread": "1.00 eV (27%)"}, "vibrations": "calculated", "desorption": {"log10_prefactor_per_second_at_250_C": 19.7, "log10_rate_constant_per_second": {"r²SCAN+rVV10": [-27.1, -18.2, -12.1], "rev-vdW-DF2": [-18.8, -11.4, -6.5], "optB88-vdW": [-15.1, -8.5, -4.0], "spread": [12.0, 9.7, 8.1]}}}, "fastest_reaction_by_r²SCAN+rVV10_at_250_C": {"equation": "Ru(dmpd)₂ → C₁₄H₂₁Ru* + H*, by C–H scission", "doubts": ["Some of these results are doubtful; see the notes after them."], "sort": "scission of one of its C–H bonds", "lengths_at_its_top_Å": {"C–H, parting": 1.42}, "bader_charge_of_the_gas's_atoms_at_its_end_e": -1.31, "barrier_eV": {"r²SCAN+rVV10": 0.06, "rev-vdW-DF2": 0.06, "optB88-vdW": 0.1, "spread": "0.04 eV"}, "top_eV": {"r²SCAN+rVV10": -3.65, "rev-vdW-DF2": -2.96, "optB88-vdW": -2.6, "spread": "1.05 eV (29%)"}, "reaction_energy_eV": {"r²SCAN+rVV10": -4.45, "rev-vdW-DF2": -3.7, "optB88-vdW": -3.37, "spread": "1.08 eV (24%)"}, "vibrations": "calculated", "notes_on_the_results": {"doubts": ["On its path the molecule comes near its periodic image, so the values include that contact.", "Its reaction energy is that of a lower form of the product, to which no way was calculated."]}}, "log10_rate_of_the_fastest_reaction_per_site_per_second": {"r²SCAN+rVV10": [4.2, 4.1, 4.1], "rev-vdW-DF2": [4.2, 4.1, 4.1], "optB88-vdW": [4.2, 4.1, 4.1], "spread": [0.0, 0.0, 0.0]}, "notes_on_the_results": {"doubts": ["The bound molecule comes within 2.5 Å of its periodic image, so its energy includes that contact.", "The bound molecule has a bond far longer than in the gas (Ru–C, by 91%), so it's only loosely called whole. Its binding, and the barriers that count from it, are those of a molecule that has already opened or partly come apart."]}}, "Si₃N₄": {"cell": "1.16 nm², 105 atoms before the gas, 1×1 k-points and 510 eV", "whole_molecule": {"held_by": "no bond or hydrogen bond, going by distances", "shortest_distances_Å": {"its C to the face's H": 2.33}, "bader_charge_of_the_bound_molecule_e": 0.01, "binding_energy_eV": {"r²SCAN+rVV10": -0.9, "rev-vdW-DF2": -0.74, "optB88-vdW": -1.03, "HSE06-D3(BJ)": -1.01, "ωB97M-V": -1.03, "spread": "0.29 eV (32%)"}, "vibrations": "calculated", "desorption": {"log10_prefactor_per_second_at_250_C": 17.7, "log10_rate_constant_per_second": {"r²SCAN+rVV10": [8.4, 10.2, 11.4], "rev-vdW-DF2": [10.2, 11.7, 12.6], "optB88-vdW": [6.8, 8.9, 10.3], "HSE06-D3(BJ)": [7.0, 9.1, 10.4], "ωB97M-V": [6.9, 9.0, 10.3], "spread": [3.4, 2.8, 2.3]}}}, "fastest_reaction_by_r²SCAN+rVV10_at_250_C": {"equation": "N–H* + Ru(dmpd)₂ → N–Ru(dmpd)* + Hdmpd", "doubts": ["Its rate, and any one energy for its whole equation, let the by-product leave as the product takes its settled form, which has more bonds to the face. No barrier to that was searched for, so the rate is an upper limit."], "sort": "exchange of its dmpd with the face's N–H", "lengths_at_its_top_Å": {"N–H, parting": 1.34, "H–C, forming": 1.38, "Ru–N, forming": 2.14}, "barrier_eV": {"r²SCAN+rVV10": 1.18, "rev-vdW-DF2": 1.12, "optB88-vdW": 1.09, "HSE06-D3(BJ)": 1.28, "ωB97M-V": 1.6, "spread": "0.51 eV (43%)"}, "top_eV": {"r²SCAN+rVV10": 0.29, "rev-vdW-DF2": 0.37, "optB88-vdW": 0.06, "HSE06-D3(BJ)": 0.27, "ωB97M-V": 0.58, "spread": "0.52 eV (179%)"}, "reaction_energy_with_the_by_product_in_the_gas_eV": {"r²SCAN+rVV10": 0.68, "rev-vdW-DF2": 0.73, "optB88-vdW": 0.5, "HSE06-D3(BJ)": 0.46, "ωB97M-V": 0.59, "spread": "0.27 eV (40%)"}, "vibrations": "calculated", "log10_prefactor_per_second_at_250_C": 11.7}, "log10_rate_of_the_fastest_reaction_per_site_per_second": {"r²SCAN+rVV10": [-5.3, -4.7, -4.3], "rev-vdW-DF2": [-6.4, -5.6, -5.0], "optB88-vdW": [-2.6, -2.5, -2.4], "HSE06-D3(BJ)": [-5.1, -4.5, -4.1], "ωB97M-V": [-8.8, -7.5, -6.7], "spread": [6.2, 5.0, 4.3]}}}, "inhibitor_on_the_clean_surfaces": {"Ru(0001)": {"cell": "1.01 nm², 64 atoms before the gas, 3×3 k-points and 510 eV", "whole_molecule": {"held_by": "2 bonds between its N and the face's Ru", "shortest_distances_Å": {"its N to the face's Ru": 2.3}, "its_most_stretched_bond": "Si–N, by 4%", "bader_charge_of_the_bound_molecule_e": 0.05, "binding_energy_eV": {"r²SCAN+rVV10": -2.08, "rev-vdW-DF2": -1.63, "optB88-vdW": -1.66, "spread": "0.45 eV (22%)"}, "vibrations": "calculated", "desorption": {"log10_prefactor_per_second_at_250_C": 20.5, "log10_rate_constant_per_second": {"r²SCAN+rVV10": [-3.6, 1.0, 4.1], "rev-vdW-DF2": [1.7, 5.3, 7.8], "optB88-vdW": [1.4, 5.0, 7.5], "spread": [5.3, 4.3, 3.7]}}}, "fastest_reaction_by_r²SCAN+rVV10_at_250_C": {"equation": "SiMe₂(NMe₂)₂ → C₆H₁₇N₂Si* + H*, by C–H scission", "doubts": ["Some of these results are doubtful; see the notes after them."], "sort": "scission of one of its C–H bonds", "lengths_at_its_top_Å": {"C–H, parting": 1.42}, "bader_charge_of_the_gas's_atoms_at_its_end_e": -0.55, "barrier_eV": {"r²SCAN+rVV10": 0.23, "rev-vdW-DF2": 0.26, "optB88-vdW": 0.39, "spread": "0.16 eV (70%)"}, "top_eV": {"r²SCAN+rVV10": -1.84, "rev-vdW-DF2": -1.37, "optB88-vdW": -1.27, "spread": "0.57 eV (31%)"}, "reaction_energy_eV": {"r²SCAN+rVV10": -2.75, "rev-vdW-DF2": -2.23, "optB88-vdW": -2.15, "spread": "0.60 eV (22%)"}, "vibrations": "calculated", "log10_prefactor_per_second_at_250_C": 12.3, "notes_on_the_results": {"doubts": ["Its reaction energy is that of a lower form of the product, to which no way was calculated."]}}, "log10_rate_of_the_fastest_reaction_per_site_per_second": {"r²SCAN+rVV10": [5.3, 5.3, 5.2], "rev-vdW-DF2": [5.3, 5.3, 5.2], "optB88-vdW": [5.3, 5.3, 5.2], "spread": [0.0, 0.0, 0.0]}, "other_reactions": [{"equation": "SiMe₂(NMe₂)₂ → SiMe₂(NMe₂)* + NMe₂*", "r²SCAN+rVV10": {"reaction_energy_eV": -2.41}, "notes_on_the_results": {"doubts": ["At 250 °C its product mostly falls back."]}}]}, "Si₃N₄": {"cell": "1.16 nm², 105 atoms before the gas, 1×1 k-points and 510 eV", "whole_molecule": {"held_by": "1 hydrogen bond between its N and the face's H", "shortest_distances_Å": {"its N to the face's H": 2.31}, "bader_charge_of_the_bound_molecule_e": 0.0, "binding_energy_eV": {"r²SCAN+rVV10": -0.75, "rev-vdW-DF2": -0.66, "optB88-vdW": -0.92, "HSE06-D3(BJ)": -0.81, "ωB97M-V": -0.87, "spread": "0.26 eV (35%)"}, "vibrations": "calculated", "desorption": {"log10_prefactor_per_second_at_250_C": 18.2, "log10_rate_constant_per_second": {"r²SCAN+rVV10": [10.6, 12.0, 13.0], "rev-vdW-DF2": [11.7, 12.9, "at once"], "optB88-vdW": [8.6, 10.4, 11.7], "HSE06-D3(BJ)": [9.9, 11.5, 12.5], "ωB97M-V": [9.2, 11.0, 12.1], "spread": [3.1, 2.5, null]}}}, "fastest_reaction_by_r²SCAN+rVV10_at_250_C": {"equation": "N–H* + SiMe₂(NMe₂)₂ → N–SiMe₂(NMe₂)* + HNMe₂", "sort": "exchange of its NMe₂ with the face's N–H", "lengths_at_its_top_Å": {"N–H, parting": 1.69, "H–N, forming": 1.07, "Si–N, forming": 2.45}, "barrier_eV": {"r²SCAN+rVV10": 1.43, "rev-vdW-DF2": 1.38, "optB88-vdW": 1.43, "HSE06-D3(BJ)": 1.43, "ωB97M-V": 1.49, "spread": "0.11 eV (8%)"}, "top_eV": {"r²SCAN+rVV10": 0.68, "rev-vdW-DF2": 0.72, "optB88-vdW": 0.5, "HSE06-D3(BJ)": 0.61, "ωB97M-V": 0.62, "spread": "0.22 eV (32%)"}, "reaction_energy_with_the_by_product_in_the_gas_eV": {"r²SCAN+rVV10": -0.47, "rev-vdW-DF2": -0.41, "optB88-vdW": -0.56, "HSE06-D3(BJ)": -0.62, "ωB97M-V": -0.55, "spread": "0.21 eV (45%)"}, "desorption_barrier_of_the_by_product_eV": {"r²SCAN+rVV10": 0.43, "rev-vdW-DF2": 0.41, "optB88-vdW": 0.52, "HSE06-D3(BJ)": 0.48, "ωB97M-V": 0.45, "spread": "0.11 eV (26%)"}, "vibrations": "calculated", "log10_prefactor_per_second_at_250_C": 11.3}, "log10_rate_of_the_fastest_reaction_per_site_per_second": {"r²SCAN+rVV10": [-10.9, -9.2, -8.0], "rev-vdW-DF2": [-11.4, -9.6, -8.3], "optB88-vdW": [-8.8, -7.5, -6.6], "HSE06-D3(BJ)": [-10.1, -8.6, -7.5], "ωB97M-V": [-10.3, -8.7, -7.6], "spread": [2.6, 2.1, 1.7]}}}, "inhibitor_layers": {"Ru(0001)": {"form": "a layer of SiC₆H₁₇N₂ from SiMe₂(NMe₂)₂, held by C–Ru and N–Ru bonds (SiMe₂(NMe₂)₂ → SiC₆H₁₇N₂* + ½ H₂)", "molecules_in_the_cell": 3, "molecules_per_nm2": 1.9, "height_Å": 5.5, "bonds_to_the_face": {"C–Ru": {"for_each_molecule": 1.7, "mean_Å": 2.22}, "N–Ru": {"for_each_molecule": 1.3, "mean_Å": 2.29}}, "share_of_the_face_hidden_from_above": 0.93, "widest_opening_from_above_Å": 1.3, "widest_opening_with_one_missing_Å": 5.4, "energy_of_adding_the_first_eV": {"r²SCAN+rVV10": -2.2, "rev-vdW-DF2": -1.79, "optB88-vdW": -1.77, "spread": "0.43 eV (20%)"}, "loss_by_heat": {"equation": "C₆H₁₇N₂Si* → CH₂* + C₅H₁₅N₂Si*", "doubts": ["Only the scission of one of each molecule's Si–C bonds was searched. Its other bonds may part far sooner.", "Some of these results are doubtful; see the notes after them."], "top_eV": {"r²SCAN+rVV10": 0.22, "rev-vdW-DF2": 0.22, "optB88-vdW": 0.38, "spread": "0.16 eV (73%)"}, "reaction_energy_eV": {"r²SCAN+rVV10": -0.59, "rev-vdW-DF2": -0.53, "optB88-vdW": -0.32, "spread": "0.27 eV (46%)"}, "vibrations": "calculated and estimated", "log10_rate_of_crossing_its_top_per_molecule_per_second": {"r²SCAN+rVV10": [10.8, 11.1, 11.4], "rev-vdW-DF2": [10.8, 11.2, 11.4], "optB88-vdW": [8.9, 9.6, 10.1], "spread": [1.9, 1.6, 1.3]}, "notes_on_the_results": {"doubts": ["By r²SCAN+rVV10 at 250 °C its product mostly falls back, so its rate of crossing is an upper limit on its decomposing by this path.", "In C₆H₁₇N₂Si* → CH₂* + C₅H₁₅N₂Si* nothing was followed to the gas. Its products were reached by no joined path, and may still lie far above their lowest places. So the molecule may decompose nearly as fast as it crosses that top.", "Its reaction energy is that of a lower form of the product, to which no way was calculated."]}}, "loss_by_H₂": {"equation": "C₆H₁₇N₂Si* + H₂ → SiMe₂(NMe₂)₂ + H*", "doubts": ["Some of these results are doubtful; see the notes after them."], "top_eV": {"r²SCAN+rVV10": 0.23, "rev-vdW-DF2": 0.31, "optB88-vdW": 0.35, "spread": "0.12 eV (52%)"}, "reaction_energy_with_the_by_product_in_the_gas_eV": {"r²SCAN+rVV10": 0.63, "rev-vdW-DF2": 0.38, "optB88-vdW": 0.56, "spread": "0.25 eV (40%)"}, "vibrations": "calculated", "log10_rate_per_molecule_per_second": {"r²SCAN+rVV10": [0.7, 1.6, 2.1], "rev-vdW-DF2": [0.1, 0.9, 1.4], "optB88-vdW": [-0.5, 0.5, 1.1], "spread": [1.2, 1.1, 1.0]}, "notes_on_the_results": {"doubts": ["The layer is crowded, in that its weakest molecule gains 1.4 eV less than a lone one in r²SCAN+rVV10. Any one molecule's loss can relieve that, so a fast loss may only thin the layer."]}}}, "Si₃N₄": {"no_layer": "No layer was built, since by r²SCAN+rVV10 the whole molecule leaves within a second even at 100 °C, and no reaction that was found would leave a lasting product within an hour at 1 kPa and up to 400 °C."}}, "precursor_on_a_full_layer": {"Ru(0001)": {"note": "These take the layer as given, though r²SCAN+rVV10 doesn't show it to stay at 150 or 250 or 350 °C.", "cell": "1.57 nm², with 178 atoms in the slab and its layer, 2×2 k-points and a cutoff of 510 eV", "whole_molecule": {"held_by": "no bond or hydrogen bond, going by distances", "shortest_distances_Å": {"its C to an inhibitor's H": 2.59}, "height_of_its_Ru_above_the_undisturbed_layer's_highest_heavy_atom_Å": 1.7, "bader_charge_of_the_bound_molecule_e": 0.0, "binding_energy_eV": {"r²SCAN+rVV10": -0.8, "rev-vdW-DF2": -0.65, "optB88-vdW": -0.94, "spread": "0.29 eV (36%)"}, "vibrations": "estimated", "desorption": {"log10_prefactor_per_second_at_250_C": 18.9, "log10_rate_constant_per_second": {"r²SCAN+rVV10": [10.8, 12.4, "at once"], "rev-vdW-DF2": [12.5, "at once", "at once"], "optB88-vdW": [9.1, 11.0, 12.2], "spread": [3.4, null, null]}}}, "fastest_reaction_by_r²SCAN+rVV10_at_250_C": {"equation": "Ru(dmpd)₂ → C₁₄H₂₁Ru* + H*, by C–H scission", "doubts": ["Some of these results are doubtful; see the notes after them."], "sort": "scission of one of its C–H bonds", "lengths_at_its_top_Å": {"C–H, parting": 1.87}, "barrier_eV": {"r²SCAN+rVV10": 2.27, "rev-vdW-DF2": 2.26, "optB88-vdW": 2.26, "spread": "0.01 eV (0%)"}, "top_eV": {"r²SCAN+rVV10": 1.47, "rev-vdW-DF2": 1.61, "optB88-vdW": 1.32, "spread": "0.29 eV (20%)"}, "reaction_energy_eV": {"r²SCAN+rVV10": 0.68, "rev-vdW-DF2": 0.96, "optB88-vdW": 0.7, "spread": "0.28 eV (41%)"}, "vibrations": "estimated", "log10_prefactor_per_second_at_250_C": 13.4, "notes_on_the_results": {"doubts": ["By r²SCAN+rVV10 at 250 °C its H could return within a second, so its rate holds only if that H is carried off.", "Its product has a RuC₁₄H₂₁ with no bond to the face or the layer. Whether that would stay wasn't calculated.", "The search moved inhibitors by up to 2.5 Å across the face, and the energies include that. No barrier to those moves was calculated, so the layer may block more than this shows."]}}, "log10_rate_of_the_fastest_reaction_per_site_per_second": {"r²SCAN+rVV10": [-17.3, -14.3, -12.3], "rev-vdW-DF2": [-18.9, -15.6, -13.4], "optB88-vdW": [-15.5, -12.9, -11.1], "spread": [3.4, 2.7, 2.3]}}}, "precursor_on_a_layer_with_one_molecule_missing": {"Ru(0001)": {"note": "These take the layer as given, though r²SCAN+rVV10 doesn't show it to stay at 150 or 250 or 350 °C.", "cell": "1.57 nm², with 152 atoms in the slab and its layer, 2×2 k-points and a cutoff of 510 eV", "not_searched": ["No further reaction was searched, since in the learned potential the precursor reacts freely with the face itself."], "whole_molecule": {"held_by": "bonding of its Ru to the face's Ru and bonding of its C to the face's Ru", "shortest_distances_Å": {"its C to the face's Ru": 2.1, "its Ru to the face's Ru": 2.54}, "height_of_its_Ru_above_the_undisturbed_layer's_highest_heavy_atom_Å": -2.5, "bader_charge_of_the_bound_molecule_e": -1.0, "binding_energy_eV": {"r²SCAN+rVV10": -0.83, "rev-vdW-DF2": -0.27, "optB88-vdW": -0.26, "spread": "0.57 eV (69%)"}, "vibrations": "estimated", "desorption": {"log10_prefactor_per_second_at_250_C": 20.2, "log10_rate_constant_per_second": {"r²SCAN+rVV10": [9.8, 11.8, "at once"], "rev-vdW-DF2": ["at once", "at once", "at once"], "optB88-vdW": ["at once", "at once", "at once"]}}}, "fastest_reaction_by_r²SCAN+rVV10_at_250_C": {"equation": "Ru(dmpd)₂ → C₁₄H₂₁Ru* + H*, by C–H scission", "doubts": ["Some of these results are doubtful; see the notes after them."], "sort": "scission of one of its C–H bonds", "lengths_at_its_top_Å": {"C–H, parting": 1.45}, "barrier_eV": "Its top lies below the bound state that is given.", "top_eV": {"r²SCAN+rVV10": -0.93, "rev-vdW-DF2": -0.5, "optB88-vdW": -0.44, "spread": "0.49 eV (53%)"}, "reaction_energy_eV": {"rev-vdW-DF2": -0.76, "optB88-vdW": -0.72}, "vibrations": "estimated", "notes_on_the_results": {"doubts": ["By r²SCAN+rVV10 at 250 °C its H could return within a second, so its rate holds only if that H is carried off.", "Its saddle wasn't followed down to the reactants and the products.", "Its own way in had a hump, which isn't counted, since in the learned potential another pose gets to the face more easily. No path between the two was searched.", "The search moved inhibitors by up to 1.8 Å across the face, and the energies include that. No barrier to those moves was calculated, so the layer may block more than this shows."]}}, "log10_rate_of_the_fastest_reaction_per_site_per_second": {"r²SCAN+rVV10": [4.2, 4.1, 4.1], "rev-vdW-DF2": [4.2, 3.7, 2.8], "optB88-vdW": [4.1, 3.3, 2.4], "spread": [0.1, 0.8, 1.7]}}}, "comparison": {"about": "These are calculated steps on ideal slabs, and no forecast of whether or where a film grows, even where the methods agree. A rule that we built on such steps called 22 of 50 published cases of selective deposition rightly (44%), where always saying “no selectivity” gets 25. What follows comes from the same states as the rates above. The precursor's uptake is how often an empty site gains it for at least a second. Where the bound molecule stays that long, every collision is assumed to count, less any that a calculated saddle before that state turns back. Otherwise it's the collisions times the chance of its likeliest reaction that leaves its central atom there. It has a range where a product can fall back or carry that atom off, or where the whole molecule, if it ignored its neighbours, would fill most sites but leaves within a second, as the further step that uses that state up takes a second or no time. Where r²SCAN+rVV10 has a by-product leave within that second, its calculated exit is the further step, and gives no range. By our own criterion the inhibitor stays where a lone molecule takes the layer's form within 100 s at 100 Pa, and then can't return to the gas within a second. A form that loses an H to a metal, or an acidic one to a bare metallic nitride's N or a metal's adsorbed O (whose hop to the metal is assumed), stays instead unless it's over 0.2 eV uphill in free energy, with that H adsorbed or gone as H₂ at 0.1 Pa, and always where we lack the H's energy. The layer is then taken to be complete, unless heat removes one of its molecules, or takes one over the top of a scission on a metal (other than a β hydrogen's), within a second, which may only thin it, and the precursor then has no rate. Nor has it where a form that wouldn't last crosses such a top, or loses one of two fragments other than H, sooner than it returns to the gas. Otherwise, where no form stays the surface is taken to be clean, though a few molecules may still break there, and where only another form does, whose layer wasn't calculated, the precursor has no rate. A layer is full by our own cut-off on what a further molecule gains, and a missing molecule's site is as it was before the inhibitor came. Further bonds, cross-links and reactions of a molecule's leftover ligands are left out, and only a few sorts of loss were searched. A form that has given off a by-product is assumed not to return, though on a hydroxylated oxide it might, by taking a neighbouring OH's proton.", "the_inhibitor's_fate": {"Ru(0001)": {"note": "These leave out a possible way of decomposing, which wasn't searched.", "r²SCAN+rVV10": ["thins or decomposes", "thins or decomposes", "thins or decomposes"], "rev-vdW-DF2": ["thins or decomposes", "thins or decomposes", "thins or decomposes"], "optB88-vdW": ["thins or decomposes", "thins or decomposes", "thins or decomposes"]}, "Si₃N₄": {"r²SCAN+rVV10": ["reacts too slowly to stay", "reacts too slowly to stay", "reacts too slowly to stay"], "rev-vdW-DF2": ["reacts too slowly to stay", "reacts too slowly to stay", "reacts too slowly to stay"], "optB88-vdW": ["reacts too slowly to stay", "reacts too slowly to stay", "reacts too slowly to stay"], "HSE06-D3(BJ)": ["reacts too slowly to stay", "reacts too slowly to stay", "reacts too slowly to stay"], "ωB97M-V": ["reacts too slowly to stay", "reacts too slowly to stay", "reacts too slowly to stay"]}}, "log10_of_the_precursor's_uptake_on_Ru(0001)_over_that_on_Si₃N₄": {"without the inhibitor": {"r²SCAN+rVV10": [9.5, 8.9, 8.4], "rev-vdW-DF2": [10.6, 9.7, 9.1], "optB88-vdW": [6.8, 6.7, 6.5], "spread": [3.8, 3.0, 2.6]}}, "at_250_C": {"the inhibitor": "By r²SCAN+rVV10, on Ru(0001) the inhibitor thins or decomposes, and on Si₃N₄ it reacts too slowly to stay. On Ru(0001) heat breaks up a better-held molecule of the layer in very roughly 10^-11 s (C₆H₁₇N₂Si* → CH₂* + C₅H₁₅N₂Si*, -0.6 eV), though its fragments may rejoin. What that leaves can differ from the calculated gap. On Ru(0001) H₂ removes a better-held molecule of the layer in about 10^-2 s (C₆H₁₇N₂Si* + H₂ → SiMe₂(NMe₂)₂ + H*, +0.6 eV), which may only thin it, as it's crowded. What that leaves can differ from the calculated gap.", "without the inhibitor": "By r²SCAN+rVV10, on Ru(0001) the precursor binds by 3.7 eV and stays, and is assumed to be taken up at every collision, which is an upper limit, as any barrier on its way in is left out. On Ru(0001) its bound state already has a bond far longer than in the gas, and so is partly reacted. On Si₃N₄ the precursor is taken up by reacting (N–H* + Ru(dmpd)₂ → N–Ru(dmpd)* + Hdmpd), at about 10^-5 s⁻¹. On Si₃N₄ part of that reaction's way has no calculated top, so the rate may be too high. Its calculated uptake is at least tenfold faster on Ru(0001) by all 3 methods."}}, "run_times": {"about": "Measured hours of all the calculations that this pair draws on, most of which other records share. A card is a GPU.", "programs": ["dft", "dft", "PET-MAD-S 1.6.0", "simple-dftd3 1.7"], "r²SCAN+rVV10": {"core_hours": 1477.28}, "rev-vdW-DF2": {"core_hours": 163.46}, "optB88-vdW": {"core_hours": 161.1}, "HSE06-D3(BJ)": {"core_hours": 13.25, "card_hours": 0.03}, "ωB97M-V": {"core_hours": 49.66, "card_hours": 0.06}, "searches, and other runs": {"core_hours": 486.7, "card_hours": 0.15}}}